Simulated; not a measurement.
{"material": "amorphous SiO₂/largely crystalline HfO₂ with an oxide layer of 50% Tb and 50% Ti", "family": "dipole layers between amorphous silica and largely crystalline hafnia", "design": {"dopant": "Tb", "codopant": "Ti", "share": 50}, "added_cations_1e14_per_cm2": {"Tb": 3.63, "Ti": 3.63}, "method": "Learned potentials made this structure. NEP89 quenched the two films, and PET-MAD relaxed them, and then, with every mass set to 25 u, melted the middle of the stack at 5000 K, held it at 3200 K for 4.5 ps, cooled it to 1400 K in 9 ps and then to 100 K, and relaxed it. r²SCAN in our DFT code at 500 eV (PAW, Γ point, dipole correction) then relaxed it for up to 12 steps, towards 0.12 eV/Å. Atoms tagged 0 stayed where the potentials put them, and those tagged 2 moved as one body. The undoped stacks' and crystalline oxides' values were calculated beforehand in our DFT code, with the same PAW files. A threshold shift is the vacuum step of a blank, which is the same stack with a layer of HfO₂, less this stack's. The learned potential is poor for open 4f shells, so it melted Y in place of Tb, and only the DFT relaxation tells the two apart. There Tb is trivalent, with its 4f electrons held in the core, so their levels are left out of the gap.", "check_against_measurements": "This method missed its check: for six elements, differences between mean shifts were 0.32 V off, where 0.25 was allowed and predicting no change gives 0.44. That supports a large change's direction, and not its size. The other quantities are unchecked. No measured shift was compared for Tb. Measured with Ti alone, in other stacks: about +0.25 V for 1 nm of its oxide (Maeng et al., Applied Physics Letters 96, 082905, 2010).", "limits": "There is no silicon channel, gate metal or fixed charge, and the layer was put at the interface by hand. The potentials have no explicit long-range electrostatics. PET-MAD's energies favour large dipoles more than r²SCAN's do, so it probably exaggerates differences between layers. The slab's free faces can set its gap. The melt's height is fixed by an assumed volume for each oxide, which the added thickness mostly repeats.", "note": "This is one small glass. Its step scatters from glass to glass by 0.6 to 1.2 V, depending on the layer, so only the mean of many is a prediction. A state's shares are as our DFT code divides it among the atoms, and another division would give other shares.", "caution": "Some of these results are doubtful; see the notes after them.", "zero_of_the_shifts": "The blank only adds HfO₂ to HfO₂, which should shift nothing, yet its vacuum step lies 0.26 ± 0.05 V from that of the stack with no layer, for an unknown cause. So the zero of these shifts is unsure by about that much, and those from the blank were mostly more negative than the measured ones. This layer's mean shift is negative from the blank and positive from the stack with no layer, so the calculation doesn't show which way it moves a threshold.", "threshold_shift_of_all_cells_V": {"mean": -0.234, "standard_error": 0.068, "cells": 128, "mean_from_the_stack_with_no_layer": 0.031}, "r2SCAN": {"vacuum_step_hafnia_less_silica_eV": -1.33, "slab_gap_eV": 3.334, "highest_filled_state_shares": {"O": 0.94, "Si": 0.0, "Hf": 0.03, "Tb": 0.01, "Ti": 0.01}, "lowest_empty_state_shares": {"O": 0.19, "Si": 0.0, "Hf": 0.02, "Tb": 0.0, "Ti": 0.78}, "threshold_shift_V": -0.499, "largest_force_left_eV_per_angstrom": 0.516, "dopants": {"Tb": {"effective_coordination_number": 5.77, "oxygen_bond_angstrom": 2.3, "share_of_its_oxygens_on_Si": 0.39, "share_of_its_oxygens_on_Hf": 0.65}, "Ti": {"effective_coordination_number": 4.61, "oxygen_bond_angstrom": 1.911, "share_of_its_oxygens_on_Si": 0.24, "share_of_its_oxygens_on_Hf": 0.71}}, "Si_O_Si_bridges": 40, "oxygens_on_one_Si": 16, "O_O_bonds": 0}, "structure_from_the_learned_potentials": {"cell_angstrom": [10.5, 10.5, 29.0], "elements": "O O Si O O Si O O O O Si Si O Si O O Si Si Si O Si O O O Si Si O O O O Si Si O O O O Si O O O O O Si O Si Si O Si O O O O Si O O O O O O O O Si O Si Si Si O O Si O O O O O Hf O O O O O O Hf Hf Hf Hf O Hf Hf O O O O O O O Hf O Hf O O O O O O Hf O Hf Hf O O Hf O Hf O O O O O Hf Hf Hf O O Hf O O O Hf O O O Hf Hf O O Hf O O O O Hf Hf O O Tb O O O O O Tb Ti O Ti Tb Ti Tb O O O O O O O O Ti", "tags": "1001110011011110011100101001010001101000000101000011000101100111111101012112212121111221111122222121122112221122212211111111222211122122121122221111111111111111111111", "positions_angstrom": [[8.807, 1.294, 13.789], [4.109, 6.675, 7.394], [1.584, 4.051, 7.917], [9.244, 1.774, 9.539], [6.66, 4.426, 11.342], [1.628, 4.353, 11.082], [2.352, 7.379, 5.64], [8.678, 5.124, 7.534], [3.129, 1.628, 10.014], [8.034, 3.83, 9.47], [1.629, 8.667, 6.361], [6.212, 5.231, 12.701], [2.843, 4.703, 14.32], [1.396, 8.976, 9.516], [2.618, 7.249, 13.695], [1.655, 8.47, 7.987], [7.398, 9.168, 8.45], [0.535, 9.908, 15.004], [8.444, 0.159, 12.711], [3.052, 3.67, 11.506], [3.836, 0.393, 6.219], [2.869, 3.189, 7.449], [4.645, 5.658, 12.662], [0.127, 3.354, 7.753], [3.094, 5.764, 13.163], [7.943, 5.652, 6.17], [7.91, 9.407, 5.35], [0.267, 10.126, 9.308], [6.96, 10.434, 7.53], [0.952, 8.065, 10.785], [5.672, 6.67, 7.814], [6.789, 10.482, 5.909], [5.194, 10.15, 5.669], [2.877, 9.572, 9.823], [5.238, 9.914, 12.914], [5.534, 3.272, 6.575], [9.436, 0.239, 9.944], [0.074, 8.82, 5.873], [6.182, 8.06, 8.509], [6.534, 6.389, 6.482], [7.602, 4.289, 5.298], [2.514, 9.981, 5.967], [3.943, 3.288, 6.219], [5.215, 0.052, 10.238], [9.007, 8.393, 6.076], [5.593, 0.486, 11.782], [3.984, 0.674, 7.824], [2.973, 6.073, 6.388], [8.116, 2.613, 7.2], [3.692, 1.853, 5.465], [6.545, 4.361, 17.086], [1.706, 4.486, 9.479], [9.042, 3.619, 8.048], [3.614, 4.779, 5.565], [7.008, 1.477, 5.265], [7.134, 6.537, 12.609], [8.846, 6.849, 5.523], [1.92, 5.747, 11.95], [9.468, 7.743, 17.78], [8.65, 8.45, 7.674], [5.913, 5.393, 8.782], [3.815, 0.297, 9.398], [6.792, 10.444, 15.027], [5.563, 9.568, 14.506], [4.072, 2.648, 10.824], [6.439, 4.232, 9.747], [9.617, 0.414, 11.581], [5.212, 3.161, 9.749], [7.038, 2.917, 6.034], [8.116, 9.757, 9.773], [1.665, 5.462, 7.139], [4.828, 1.896, 12.04], [0.565, 6.094, 23.729], [6.772, 4.244, 13.84], [3.034, 4.361, 16.263], [8.205, 7.836, 21.72], [5.485, 0.84, 21.915], [9.383, 2.505, 20.002], [8.25, 2.584, 23.675], [4.218, 0.832, 18.056], [0.56, 2.594, 23.734], [10.446, 9.548, 17.886], [0.234, 2.554, 18.186], [3.102, 4.361, 19.684], [0.305, 6.282, 18.275], [0.558, 9.597, 23.735], [6.957, 4.335, 23.302], [3.002, 7.727, 19.589], [6.594, 9.74, 19.825], [1.746, 5.87, 19.592], [7.666, 6.117, 15.71], [4.101, 2.629, 15.969], [8.205, 4.333, 21.717], [8.25, 9.58, 23.681], [5.484, 4.34, 21.912], [1.707, 7.846, 23.306], [0.235, 0.842, 21.918], [2.93, 1.026, 19.629], [2.955, 7.851, 21.719], [1.679, 2.796, 19.58], [1.422, 9.16, 16.213], [8.205, 0.832, 21.722], [5.484, 7.843, 21.914], [4.167, 2.545, 20.15], [8.249, 1.077, 15.775], [0.233, 7.845, 21.919], [4.369, 2.591, 22.201], [6.956, 7.836, 23.305], [3.874, 9.644, 20.076], [4.098, 4.032, 18.031], [1.705, 0.845, 23.309], [8.254, 6.08, 23.675], [9.62, 2.589, 22.204], [3.931, 8.384, 17.945], [5.808, 2.588, 23.729], [3.001, 9.596, 23.68], [6.658, 2.352, 15.821], [6.45, 8.157, 17.712], [8.218, 4.382, 19.536], [7.962, 7.448, 14.064], [7.953, 0.908, 19.454], [6.944, 2.743, 19.183], [1.786, 6.03, 16.857], [5.546, 2.516, 17.5], [2.956, 4.343, 21.716], [3.006, 6.095, 23.67], [3.003, 2.598, 23.678], [9.622, 6.089, 22.203], [9.419, 6.096, 20.075], [1.572, 3.082, 16.825], [4.204, 6.119, 20.1], [9.618, 9.592, 22.207], [6.954, 0.835, 23.306], [1.401, 0.601, 18.253], [5.812, 6.089, 23.726], [4.373, 6.092, 22.198], [4.629, 6.067, 16.355], [0.234, 4.34, 21.918], [7.035, 5.893, 18.884], [9.301, 1.036, 17.757], [1.71, 4.342, 23.304], [4.368, 9.592, 22.205], [5.807, 9.588, 23.733], [2.956, 0.849, 21.723], [8.884, 2.783, 11.449], [8.261, 9.15, 13.098], [9.578, 9.823, 15.8], [9.019, 3.066, 15.793], [9.796, 4.419, 18.173], [1.204, 8.25, 18.861], [7.938, 7.846, 19.461], [5.481, 9.643, 18.381], [0.236, 3.724, 11.53], [0.878, 7.611, 12.651], [2.794, 0.942, 16.178], [7.536, 4.014, 15.54], [3.202, 7.764, 15.92], [4.169, 9.768, 15.346], [0.704, 9.173, 13.576], [9.924, 6.898, 13.332], [6.71, 0.577, 17.738], [7.182, 0.862, 11.872], [1.074, 0.899, 14.943], [6.047, 8.029, 14.646], [9.346, 9.763, 19.722], [6.308, 6.292, 17.046]]}, "structure_after_r2SCAN": {"cell_angstrom": [10.5, 10.5, 29.0], "elements": "O O Si O O Si O O O O Si Si O Si O O Si Si Si O Si O O O Si Si O O O O Si Si O O O O Si O O O O O Si O Si Si O Si O O O O Si O O O O O O O O Si O Si Si Si O O Si O O O O O Hf O O O O O O Hf Hf Hf Hf O Hf Hf O O O O O O O Hf O Hf O O O O O O Hf O Hf Hf O O Hf O Hf O O O O O Hf Hf Hf O O Hf O O O Hf O O O Hf Hf O O Hf O O O O Hf Hf O O Tb O O O O O Tb Ti O Ti Tb Ti Tb O O O O O O O O Ti", "tags": "1001110011011110011100101001010001101000000101000011000101100111111101012112212121111221111122222121122112221122212211111111222211122122121122221111111111111111111111", "positions_angstrom": [[8.967, 1.832, 13.511], [4.109, 6.675, 7.394], [1.584, 4.051, 7.917], [9.296, 1.911, 9.455], [6.79, 4.781, 11.328], [1.82, 4.557, 11.064], [2.352, 7.379, 5.64], [8.678, 5.124, 7.534], [3.228, 1.788, 10.008], [8.107, 3.92, 9.496], [1.629, 8.667, 6.361], [6.379, 5.953, 12.366], [3.122, 5.217, 14.084], [1.372, 9.136, 9.435], [2.762, 7.71, 13.45], [1.655, 8.47, 7.987], [7.398, 9.168, 8.45], [0.845, 10.509, 14.738], [8.533, 0.477, 12.7], [3.247, 3.883, 11.493], [3.836, 0.393, 6.219], [2.869, 3.189, 7.449], [4.791, 6.225, 12.325], [0.127, 3.354, 7.753], [3.283, 6.254, 12.903], [7.943, 5.652, 6.17], [7.91, 9.407, 5.35], [0.243, 10.261, 9.162], [6.96, 10.434, 7.53], [0.888, 8.27, 10.712], [5.672, 6.67, 7.814], [6.789, 10.482, 5.909], [5.194, 10.15, 5.669], [2.823, 9.742, 9.816], [5.476, 9.924, 12.861], [5.534, 3.272, 6.575], [9.427, 0.365, 9.857], [0.074, 8.82, 5.873], [6.182, 8.06, 8.509], [6.534, 6.389, 6.482], [7.602, 4.289, 5.298], [2.514, 9.981, 5.967], [3.943, 3.288, 6.219], [5.233, 0.108, 10.227], [9.007, 8.393, 6.076], [5.678, 0.551, 11.743], [3.984, 0.674, 7.824], [2.973, 6.073, 6.388], [8.116, 2.613, 7.2], [3.692, 1.853, 5.465], [6.798, 5.08, 16.794], [1.779, 4.512, 9.458], [9.042, 3.619, 8.048], [3.614, 4.779, 5.565], [7.008, 1.477, 5.265], [7.172, 7.314, 12.092], [8.846, 6.849, 5.523], [2.119, 6.058, 11.733], [9.764, 8.538, 17.544], [8.65, 8.45, 7.674], [5.913, 5.393, 8.782], [3.834, 0.412, 9.41], [7.076, 11.035, 14.705], [5.921, 9.951, 14.457], [4.181, 2.74, 10.892], [6.542, 4.331, 9.791], [9.67, 0.579, 11.48], [5.428, 3.17, 9.914], [7.038, 2.917, 6.034], [8.135, 9.842, 9.732], [1.665, 5.462, 7.139], [4.819, 1.884, 12.109], [0.873, 6.9, 23.474], [7.104, 5.438, 13.731], [3.264, 4.983, 16.025], [8.514, 8.641, 21.466], [5.793, 1.646, 21.661], [9.689, 3.299, 19.761], [8.558, 3.389, 23.42], [4.541, 1.593, 17.808], [0.868, 3.4, 23.48], [10.751, 10.323, 17.679], [0.521, 3.302, 17.932], [3.435, 5.156, 19.429], [0.584, 7.057, 18.055], [0.866, 10.402, 23.481], [7.266, 5.14, 23.047], [3.288, 8.498, 19.36], [6.878, 10.573, 19.527], [2.06, 6.642, 19.339], [8.202, 6.736, 15.657], [4.391, 3.293, 15.69], [8.514, 5.138, 21.462], [8.558, 10.386, 23.426], [5.793, 5.145, 21.657], [2.015, 8.651, 23.052], [0.543, 1.648, 21.664], [3.253, 1.831, 19.371], [3.263, 8.657, 21.465], [2.002, 3.6, 19.271], [1.718, 9.849, 16.006], [8.513, 1.637, 21.468], [5.793, 8.649, 21.659], [4.477, 3.341, 19.908], [8.454, 1.746, 15.606], [0.541, 8.65, 21.665], [4.678, 3.396, 21.946], [7.264, 8.641, 23.05], [4.188, 10.434, 19.813], [4.355, 4.696, 17.757], [2.014, 1.65, 23.055], [8.563, 6.885, 23.42], [9.929, 3.395, 21.949], [4.195, 9.116, 17.717], [6.117, 3.394, 23.474], [3.309, 10.402, 23.425], [6.924, 3.101, 15.423], [6.708, 8.924, 17.493], [8.525, 5.158, 19.275], [8.186, 7.654, 13.765], [8.253, 1.698, 19.214], [7.264, 3.508, 18.892], [2.04, 6.681, 16.614], [5.842, 3.256, 17.164], [3.264, 5.148, 21.461], [3.314, 6.9, 23.416], [3.311, 3.404, 23.423], [9.931, 6.894, 21.948], [9.72, 6.882, 19.811], [1.828, 3.67, 16.485], [4.525, 6.903, 19.838], [9.927, 10.397, 21.952], [7.262, 1.64, 23.052], [1.72, 1.349, 18.017], [6.12, 6.894, 23.471], [4.681, 6.897, 21.943], [4.894, 6.734, 16.173], [0.543, 5.145, 21.663], [7.37, 6.646, 18.548], [9.593, 1.781, 17.568], [2.018, 5.148, 23.05], [4.676, 10.398, 21.95], [6.116, 10.394, 23.478], [3.264, 1.654, 21.468], [9.153, 2.953, 11.43], [8.582, 9.502, 13.252], [9.953, 10.693, 15.62], [9.315, 3.675, 15.616], [10.112, 5.175, 17.922], [1.49, 9.0, 18.643], [8.219, 8.629, 19.205], [5.73, 10.402, 18.104], [0.46, 3.956, 11.62], [0.993, 7.954, 12.542], [3.09, 1.572, 15.878], [7.884, 4.733, 15.353], [3.42, 8.362, 15.714], [4.561, 10.31, 15.286], [0.809, 9.503, 13.473], [10.084, 7.089, 13.166], [7.056, 1.348, 17.373], [7.243, 0.998, 11.794], [1.534, 1.389, 14.425], [6.449, 8.432, 14.787], [9.652, 10.542, 19.518], [6.613, 7.087, 16.715]]}, "notes_on_the_results": {"known_limit": "Where our DFT code holds a lanthanide's 4f shell in the core, it uses pslibrary's PAW files with an added f projector. That projector was set by agreement with VASP, so a repeat in VASP isn't wholly independent. "}, "run_times": ["melt and quench of 2 cells with the learned potential PET-MAD, 64 runs (166 atoms): 2,041 to 7,983 s each on 4 vCPUs (AMD EPYC, Intel Xeon).", "r²SCAN relaxation in our DFT code, 128 runs (166 atoms): 125 to 1,268 s each on 16 vCPUs (AMD EPYC, Intel Xeon).", "HSE06 single point in our DFT code, 4 runs (166 atoms): 578 to 921 s each on 16 vCPUs (AMD EPYC, Intel Xeon)."]}